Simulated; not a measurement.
{"formula": "Mg3Ag4Zn", "space_group": "I4/mmm", "property": "relaxed structure and formation energy", "method": {"name": "r²SCAN", "program": "dft", "known_error": "On alloys and other crystals with few anions or none in our tests, it missed measured formation enthalpies by 0.05 eV per atom and volumes by 1.5% on average. Its competing phases and elements may have used any of our builds. Put on one zero, their energies agreed within 0.13 meV per atom in nine of ten, but about one magnetic run in fifty ended in another state."}, "notes": ["A learned potential took the relaxation's first steps, and DFT finished it. No distortion of lower symmetry was looked for, except any that an order of spins or orbitals brings, so the crystal may be unstable against one.", "The hull is built from a list of measured and predicted phases of these elements, in the same method. Most of those were relaxed by a learned potential and then loosely by DFT, which in a few left the potential's cell as it was.", "In our tests the cohesive energies of 22 transition metals missed by 0.4 eV per atom on average, and a compound carries its elements' errors in proportion.", "The states at the Fermi level are averaged over about 0.1 eV.", "A label such as Mg1 counts that element's sites, in the structure's order.", "The formation energy is relative to hcp Mg, fcc Ag and hcp Zn.", "Our list of phases has no other structure of this formula, so none was compared."], "structure": {"cell": {"a": 4.578, "c": 13.193}, "sites": [["Mg", "2a", 0, 0, 0], ["Mg", "4e", 0, 0, 0.253], ["Ag", "8g", 0, 0.5, 0.1202], ["Zn", "2b", 0, 0, 0.5]], "relaxed_in": "r²SCAN", "before_relaxation": {"source": "a calculated one from the Alexandria database", "space_group": "I4/mmm", "cell": {"a": 4.664, "c": 13.085}, "sites": [["Mg", "2a", 0, 0, 0], ["Mg", "4e", 0, 0, 0.2531], ["Ag", "8g", 0, 0.5, 0.1214], ["Zn", "2b", 0, 0, 0.5]]}}, "values": {"formation_energy_eV_per_atom": -0.17, "energy_above_hull_meV_per_atom": 6, "cohesive_energy_eV_per_atom": 2.43, "band_gap_eV": 0.0, "states_at_fermi_level_per_eV_per_atom": 0.28, "unenhanced_sommerfeld_coefficient_mJ_per_K2_per_mol_of_atoms": 0.66, "density_g_per_cm3": 6.84, "volume_Å3_per_atom": 17.28, "magnetic_order": "none", "dimensions_of_bonding": 3, "is_polar": false, "nearest_neighbours_Å": {"Ag–Zn": 2.78, "Mg–Ag": 2.78}, "neighbours": {"Mg1": "8 Ag at 2.78 Å, 4 Zn at 3.24 Å and 2 Mg at 3.34 Å", "Mg2": "8 Ag (4 at 2.84 and 4 at 2.88 Å), 5 Mg (4 at 3.24 and 1 at 3.34 Å) and 1 Zn at 3.26 Å", "Ag": "6 Mg (2 at 2.78, 2 at 2.84 and 2 at 2.88 Å), 2 Zn at 2.78 Å and 5 Ag (1 at 3.17 and 4 at 3.24 Å)", "Zn": "8 Ag at 2.78 Å and 6 Mg (4 at 3.24 and 2 at 3.26 Å)"}, "lowest_mixture_of_other_formulas": [{"formula": "MgAgZn", "space_group": "Imma", "share_of_atoms": 0.375, "formation_energy_eV_per_atom": -0.17, "structure_is_by_analogy": true}, {"formula": "MgAg", "space_group": "Pm-3m", "share_of_atoms": 0.375, "formation_energy_eV_per_atom": -0.211, "structure_is_from": "the Materials Project"}, {"formula": "MgAg3", "space_group": "Cmcm", "share_of_atoms": 0.25, "formation_energy_eV_per_atom": -0.13, "structure_is_by_analogy": true}], "energy_above_that_mixture_meV_per_atom": 6}, "notes_on_the_results": {"notes": ["The relaxed crystal is itself among the listed phases, one from Alexandria.", "No lower state came from starting with parallel spins."]}, "run_times": {"relaxation_and_ground_state": ["The learned potential PET-MAD, first guess at the structure, which DFT may not use (8 atoms): 10 s on 4 vCPUs (AMD EPYC).", "r²SCAN single point, 5 runs (8 atoms): from 6 s (243 k-points, light settings) to 17 s (800 k-points) on 4 vCPUs (AMD EPYC), summing to 49 s.", "r²SCAN relaxation (8 atoms, 256 k-points, 7 steps): 16 s on 4 vCPUs (AMD EPYC).", "r²SCAN relaxation (8 atoms, 800 k-points, 5 steps): 9 s on 16 vCPUs (AMD EPYC).", "r²SCAN single point with band energies (8 atoms, 288 k-points, bands at 153 k-points): 14 s on 4 vCPUs (AMD EPYC).", "Together these used 8.3 vCPU-minutes."]}}